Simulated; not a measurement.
{"material": "amorphous Nb₇₀Ge₃₀", "nominal_atomic_percent": {"Ge": 30.0, "Nb": 70.0}, "how_its_cells_were_made": "The learned potential PET-MAD-S 1.6 cooled 6 melts of about 100 atoms (starting temperature 2200 to 2500 K) at 17 to 20 K/ps, with its pressure corrected to DFT's, to 45% of their starting temperature, and then to 300 K in a few ps. VASP, in r²SCAN at one k-point, without spin, then relaxed each glass's atoms and volume at 0 K. So fast a quench leaves more disorder than a real glass has, and the composition may really crystallise or unmix.", "cell": "Number 3 of 6. One cell's values scatter about the glass's.", "atoms_in_the_cell": {"Ge": 30, "Nb": 70}, "structure": {"method": "A learned potential's quench, relaxed in r²SCAN by VASP.", "cubic_cell_side_angstrom": 12.067, "positions_angstrom": {"Ge": [[9.53, 0.16, 6.08], [2.39, 10.16, 6.33], [7.61, 2.7, 4.18], [2.89, 7.16, 9.38], [10.29, 9.06, 8.07], [9.39, 8.86, 0.2], [0.62, 3.31, 6.17], [11.86, 1.04, 10.43], [1.75, 0.31, 2.9], [11.18, 11.36, 2.21], [4.46, 3.44, 11.89], [5.91, 0.29, 1.94], [7.77, 12.02, 10.7], [0.54, 6.64, 11.78], [4.91, 8.4, 1.49], [9.44, 5.0, 10.32], [7.67, 5.22, 1.1], [8.76, 2.39, 7.61], [3.58, 11.18, 10.78], [11.47, 6.6, 7.56], [8.02, 1.45, 0.52], [6.31, 8.48, 8.6], [1.77, 3.44, 0.79], [4.95, 5.05, 6.83], [7.62, 9.12, 4.5], [6.12, 12.05, 6.83], [0.79, 7.41, 3.3], [11.21, 3.21, 3.1], [4.5, 2.42, 3.86], [7.71, 6.58, 4.14]], "Nb": [[11.98, 1.7, 1.09], [3.7, 9.57, 8.64], [3.96, 11.94, 4.61], [7.43, 7.76, 1.83], [9.36, 1.21, 2.86], [1.73, 2.88, 3.62], [0.51, 8.14, 5.74], [3.46, 7.54, 6.66], [0.32, 5.25, 1.96], [1.71, 0.75, 6.12], [3.92, 0.75, 8.34], [1.09, 11.43, 0.15], [9.45, 2.29, 10.2], [10.05, 2.86, 5.41], [6.13, 2.57, 6.36], [8.6, 6.98, 8.35], [5.1, 7.28, 3.89], [5.66, 10.17, 3.17], [2.74, 5.34, 11.25], [11.36, 1.4, 7.64], [12.01, 4.03, 10.91], [6.7, 1.65, 8.98], [1.49, 11.58, 8.94], [10.14, 10.25, 4.46], [3.64, 4.53, 2.33], [10.17, 7.77, 3.17], [3.29, 3.11, 6.14], [5.38, 1.05, 11.39], [11.58, 5.41, 4.94], [8.05, 10.03, 6.96], [1.79, 8.99, 11.04], [7.35, 11.97, 4.52], [11.7, 0.85, 4.46], [3.49, 1.52, 1.53], [10.01, 11.7, 12.01], [1.01, 8.61, 8.34], [2.46, 5.74, 4.73], [4.77, 8.41, 10.99], [2.62, 7.2, 1.43], [10.72, 7.4, 10.19], [10.08, 6.24, 0.64], [7.62, 7.01, 11.03], [6.75, 10.11, 0.29], [3.1, 8.79, 3.96], [6.6, 7.11, 6.42], [8.22, 4.76, 6.03], [9.55, 11.73, 8.82], [8.41, 9.57, 9.94], [9.56, 7.54, 5.83], [11.75, 10.75, 6.69], [9.68, 3.44, 0.7], [4.36, 3.39, 9.06], [6.35, 3.0, 1.79], [5.26, 6.11, 9.3], [11.48, 10.2, 10.13], [7.0, 3.74, 11.11], [5.19, 5.9, 0.57], [5.84, 4.71, 4.23], [2.44, 1.74, 10.97], [0.92, 10.18, 3.83], [10.72, 4.21, 7.99], [3.45, 10.69, 1.51], [7.38, 4.41, 8.59], [8.58, 10.47, 2.27], [1.59, 2.74, 8.6], [9.16, 4.74, 3.19], [5.22, 9.67, 6.02], [11.9, 8.87, 1.17], [5.98, 10.96, 9.24], [1.88, 5.45, 7.58]]}}, "density": {"method": "The volume that VASP's r²SCAN gave after the learned potential's quench.", "known_error": "Against 31 measured amorphous metals it was 3% high on average, and its root-mean-square error in a change was 9%.", "g_per_cm3": 8.2}, "resistivity": {"method": "Calculated by the Kubo–Greenwood formula, in r²SCAN without spin, by our plane-wave PAW DFT code, at 500 eV on a shifted 3×3×3 mesh. The formula's delta function is broadened to a half-width of 0.1 eV at 1/e of its height. The conductivity is averaged over the axes. The structure is VASP's relaxed one, with no thermal motion, so the temperature enters only by the Fermi function. Spin–orbit coupling, localisation beyond the cell, and a real sample's impurities, voids and surfaces are left out.", "known_error": "It narrowly missed our bar on 93 measured amorphous metals with under 40% of Mn, Fe and Co. It was about 10% low on average, and the root-mean-square error of the logarithm was 26% (32% among films), against 53% for one constant. By a split made afterwards, the 71 that are based on transition metals give 21% against 28%, with 83% of clearly different pairs in the right order, where our bar is 85%. All ten that measure over 300 µΩ cm came out at 0.4 to 0.7 of that. Only one of the 93 held nitrogen, and none was a boride or phosphide of an early transition metal.", "at_300_k_microohm_cm": 164.0, "at_other_broadenings_microohm_cm": {"0.05 eV": 162.0, "0.2 eV": 174.0, "0.4 eV": 166.0}, "notes_on_the_results": {"cautions": ["Among the checked alloys that were calculated at 100 to 200 µΩ cm, one constant did as well as this method (22%), so a small difference from another such alloy may not be real."]}}, "density_of_states": {"method": "Our sums over the same levels, in r²SCAN without spin, by our plane-wave PAW DFT code, each broadened by exp(−x²/s²) with s = 0.15 eV, and counting both spins.", "known_error": "It wasn't checked against measurements. A measured Sommerfeld coefficient is larger than the bare one, by the electrons' coupling to vibrations and spins.", "at_the_fermi_level_per_ev_and_atom": 0.63}, "run_times": ["r²SCAN ground state and Kubo–Greenwood sums in our DFT code (100 atoms): 280 s on 16 vCPUs (AMD EPYC)."]}